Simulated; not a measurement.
{"formula": "CrTiO3(OH)", "space_group": "Pmc2_1", "property": "refractive index and optical absorption", "method": {"name": "r²SCAN+U by independent particles, moved to HSE06's gap, without excitons, local fields, phonons or spin–orbit coupling", "program": "dft", "known_error": "We have no test on magnets, and in our tests on 54 other crystals with direct gaps over 1.2 eV, it missed the refractive index measured below the gap by 3% on average."}, "notes": ["In a magnet one shift for all transitions is crude, and those within an ion's own shell, which colour many such crystals, are missing.", "The onsets share the error of HSE06's gap. In our tests on 44 magnetic insulators of 3d metals, HSE06 missed the measured gap, mostly an edge of absorption, by 0.7 eV on average, and was usually too wide.", "The remaining notes are on the crystal's structure and ground state.", "In our tests on oxides, the gap in r²SCAN with a U missed measured ones by 0.5 eV on average, and was about as often too wide as too narrow.", "r²SCAN+U can choose the wrong magnetic order, or give one to a crystal that really has none."], "structure": {"cell": {"a": 2.948, "b": 4.72, "c": 9.737}, "sites": [["Cr", "2a", 0, 0.2077, 0], ["Ti", "2b", 0.5, 0.302, 0.2829], ["O", "2a", 0, 0.084, 0.3582], ["O", "2a", 0, 0.4509, 0.168], ["O", "2b", 0.5, 0.0152, 0.1031], ["O", "2b", 0.5, 0.4163, 0.9139], ["H", "2b", 0.5, 0.1895, 0.6124]], "relaxed_in": "r²SCAN+U (U = 1 eV on Cr and 1.4 eV on Ti)", "starting_structure": "a calculated one, made by putting other elements into a structure from the Materials Project or the Crystallography Open Database and relaxing it with the learned potential PET-OMat"}, "values": {"refractive_index_at_long_wavelengths": 2.14, "electronic_permittivity": 4.58, "refractive_index_at_589_nm": 2.21, "refractive_index_at_589_nm_by_polarisation": {"along a": 2.28, "along b": 2.15, "along c": 2.2}, "birefringence_at_long_wavelengths": 0.115, "birefringence_at_589_nm": 0.123, "abbe_number": 22, "onset_of_direct_absorption_at_1_per_μm_eV": 3.72, "onset_above_band_gap_eV": 0.2, "onset_of_direct_absorption_at_10_per_μm_eV": 4.2, "direct_absorption_at_589_nm_per_μm": 0, "efficiency_of_an_ideal_solar_cell_0.5_μm_thick_by_direct_absorption_percent": 0.6}, "ground_state": {"method": "r²SCAN+U", "program": "dft", "energy_above_hull_meV_per_atom": 15, "magnetic_order": "antiferromagnetic"}, "notes_on_the_results": {"notes": ["Every transition is moved up by 1.24 eV, which makes the least direct gap 3.53 eV, as in HSE06. That is also its band gap, to within 0.02 eV.", "The transition across r²SCAN+U's least direct gap is weak: its Kane energy 2|p|²/m is 0.03 eV, as a mean over polarisations (0.00 along a, 0.10 along b and 0.00 along c). The first transition at that point whose mean Kane energy is 1 eV or more lies 1.68 eV higher.", "Some polarisation reaches 1 per μm at 3.60 eV, and at 3.87 eV all of them do, a spread of 0.28 eV. By axis, it is first reached at 3.87 eV along a, 3.60 eV along b and 3.70 eV along c.", "Up to 11 eV, the mean ε₂, smoothed by 0.1 eV, has peaks of 2.7 at 4.7 eV, 5.3 at 6.1 eV and 7.1 at 9.3 eV."]}, "run_times": {"this_property": ["HSE06 single point with band energies (28 atoms, 32 k-points, bands at 1 k-point, spin-polarised): 51 s on 16 vCPUs (AMD EPYC).", "r²SCAN+U single point with independent-particle optics (28 atoms, 144 k-points, 72-point k-mesh for the optics, 209 bands, k·p interpolation between the k-points, spin-polarised): 2.0 min on 16 vCPUs (Intel Xeon).", "r²SCAN+U single point with independent-particle optics (28 atoms, 144 k-points, 1 k-point for the optics, 77 empty bands, spin-polarised): 34 s on 16 vCPUs (AMD EPYC).", "Together these used 55 vCPU-minutes."]}}